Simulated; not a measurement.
{"formula": "SrAuSbSe3", "space_group": "P2_1/m", "property": "Bader charges", "method": {"name": "r²SCAN+rVV10, with Bader's analysis of the density", "program": "our DFT code", "known_error": "In our tests on over 100 crystals, our DFT code's and VASP's mean charges of an element differed by 0.01 e in the median, and by about 0.3 e at most, in perchlorates, where our DFT code's match a calculation with all the electrons."}, "notes": ["Sites are numbered by element in the order of the structure's list, and are given only where an element's atoms differ by 0.05 e or more.", "A Bader charge is not an oxidation state: in a salt it's usually smaller, and in an alloy it also counts how the atoms share the space.", "Our own script averages the atoms' charges, and gives any maximum of the density on a bond between two like atoms of a non-metal or metalloid to those atoms.", "Electrons between the atoms, as in an electride, count as an atom's unless the density has a maximum there.", "The values leave out spin–orbit coupling."], "caution": "The crystal's structure or ground state is in some doubt; see the notes after the results.", "values": {"mean_charges_e": {"Sr": 1.49, "Au": -0.04, "Sb": 1.02, "Se": -0.83}, "charges_of_unlike_sites_e": {"Se1": -0.93, "Se2": -0.86, "Se3": -0.69}, "mean_basin_volumes_Å3": {"Sr": 18.5, "Au": 23.5, "Sb": 22.4, "Se": 29.3}}, "structure": {"cell": {"a": 8.277, "b": 4.013, "c": 10.424, "beta": 118.37}, "sites": [["Sr", "2e", 0.2745, 0.25, 0.2517], ["Au", "2e", 0.1077, 0.25, 0.4987], ["Sb", "2e", 0.7431, 0.25, 0.1495], ["Se", "2e", 0.0658, 0.25, 0.903], ["Se", "2e", 0.5313, 0.25, 0.8651], ["Se", "2e", 0.6949, 0.25, 0.4983]], "relaxed_in": "r²SCAN+rVV10", "starting_structure": "a calculated one from the Alexandria database"}, "ground_state": {"method": "r²SCAN+rVV10", "program": "our DFT code", "energy_above_hull_meV_per_atom": 64, "magnetic_order": "none"}, "notes_on_the_results": {"notes": ["The remaining notes are on the crystal's structure and ground state.", "The crystal's relaxation moved far from the starting structure."]}, "run_times": {"this_property": ["Our DFT code, r²SCAN+rVV10 single point with Bader charges (12 atoms, 280 k-points): 21 s on 16 vCPUs (AMD EPYC)."]}}